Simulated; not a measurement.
{"formula": "B13C2", "space_group": "R-3m", "property": "dilute substitutional solute", "of": {"solute": "Si"}, "method": {"name": "r²SCAN supercell, relaxed in a fixed cell and corrected for its strain", "program": "dft", "known_error": "In pure non-magnetic metals, plain r²SCAN missed 22 measured heats of solution by 0.13 eV on average and up to 0.5, 32 changes of volume by 0.6 Å³ and up to 3.8, with transition metals' the worst, and 18 bindings with a vacancy by 0.07 eV and up to 0.2, and all three heats at saturation were 0.3 to 0.7 eV too high; no compound was checked."}, "notes": ["One atom of Si took the place of one of B or C in a supercell of 105 atoms that repeats every 9.5 Å, and the atoms were relaxed in the fixed cell. Each of four unlike sites was calculated.", "No site between the atoms was calculated. Each relaxation kept its starting symmetry, so a lower form with less would have been missed. Zero-point motion and the entropy of vibrations are left out.", "An element's sites are numbered in the order in which the structure lists them."], "caution": "Some of these results are doubtful; see the notes after them.", "structure": {"cell": {"a": 5.646, "c": 12.091}, "sites": [["B", "3a", 0, 0, 0], ["B", "18h", 0.1054, 0.8946, 0.3868], ["B", "18h", 0.1616, 0.8384, 0.1418], ["C", "6c", 0, 0, 0.1189]], "relaxed_in": "r²SCAN", "starting_structure": "a calculated one from the Materials Project"}, "values": {"replaces": "B", "site": ["B", "18h", 0.1054, 0.8946, 0.3868], "heat_of_solution_from_its_element_eV": 0.21, "chemical_potential_of_the_replaced_atom_for_that_heat_from_its_element_eV": -0.02, "heat_of_solution_at_saturation_eV": 0.32, "change_of_volume_Å3_per_solute_atom": 7.6}, "ground_state": {"method": "r²SCAN", "program": "dft", "energy_above_hull_meV_per_atom": 0, "magnetic_order": "none"}, "notes_on_the_results": {"notes": ["Its heat of solution on B2 is 0.21 eV, counted from Si (space group Fd-3m). That is for the growth of the host that favours the solute most, with a chemical potential, counted from the element at 0 K, of −0.02 eV for B, in equilibrium with solid B₄C from the Materials Project. It would be 0.47 eV on B3, 0.99 eV on B1 and 3.52 eV on C, in the growth that favours each. So those differences aren't site preferences. In a growth in which the host is poorest in B, the Si prefers the site of B2 to that of C by 3.45 eV. In a growth in which the host is poorest in C, the Si prefers the site of B2 to that of C by 3.29 eV. At saturation the heat on B2 is 0.32 eV, with chemical potentials, counted from the elements at 0 K, of −0.11 eV for Si and −0.02 eV for B, in equilibrium with solid B₄C from the Materials Project and solid SiB₃ from the Materials Project. The higher that is, the less dissolves.", "Relaxing moves the nearest atoms: 6 B by 0.11 to 0.24 Å outwards. By the cell's stress and the host's bulk modulus, each atom of Si would swell the crystal by 7.6 Å³, or 102% of a mean atom's volume. For the fixed cell's strain, 0.04 eV has been taken off its energy there. For so large a misfit, larger cells changed the heats by up to 0.2 eV in our tests. No moment was put on the solute."]}, "run_times": {"this_property": ["Choice of a supercell: 1 s on 16 vCPUs (AMD EPYC).", "r²SCAN single point, 7 runs: from 25 s (15 atoms, 1,232 k-points) to 3.6 min (105 atoms, 176 k-points) on 16 vCPUs (AMD EPYC), summing to 10 min.", "r²SCAN relaxation in a fixed cell, 8 runs (105 atoms, 3×3×3 k-mesh): from 18 s (4 steps) to 60 s (7 steps) on 16 vCPUs (AMD EPYC), summing to 5.6 min.", "Together these used 4.2 vCPU-hours.", "Its runs, timed or not, include those on the perfect crystal, but not any shared ones behind its elements' energies and its competing phases."]}}